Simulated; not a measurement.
{"formula": "Ba2Au3Zn5", "space_group": "Ibam", "property": "electric field gradients and quadrupole couplings", "method": {"name": "r²SCAN", "program": "dft", "known_error": "These runs use's own PAW data, which differ from the ground state's."}, "notes": ["The gradients are for atoms at rest. Vzz is the tensor's principal value of largest size. A coupling is the size of eQVzz/h, for the isotope's tabulated quadrupole moment Q (Stone, IAEA, INDC(NDS)-0833, 2021). A site's number counts its element's sites in the structure's order.", "Spin–orbit coupling is left out, which can move the gradients at and beside Au. In our tests it moved some heavy elements' by next to nothing, and Bi's in Bi₂Se₃ by over half."], "caution": "Some of these results are doubtful; see the notes after them.", "structure": {"cell": {"a": 10.451, "b": 12.804, "c": 6.706}, "sites": [["Ba", "8j", 0.2369, 0.1248, 0], ["Au", "4a", 0, 0, 0.25], ["Au", "8j", 0.1367, 0.3816, 0], ["Zn", "4b", 0.5, 0, 0.25], ["Zn", "8g", 0, 0.2688, 0.25], ["Zn", "8j", 0.1089, 0.8645, 0]], "relaxed_in": "r²SCAN", "starting_structure": "a calculated one from the Alexandria database"}, "values": {"sites": {"Ba": {"Vzz_1e21_V_per_m2": 1.31, "asymmetry": 0.92, "isotope": "137Ba", "quadrupole_coupling_size_MHz": 7.48, "highest_NQR_line_MHz": 4.23}, "Au1": {"Vzz_1e21_V_per_m2": 26.8, "asymmetry": 0.06, "Vzz_axis": "along a", "isotope": "197Au", "quadrupole_coupling_size_MHz": 354, "highest_NQR_line_MHz": 177}, "Au2": {"Vzz_1e21_V_per_m2": 16.3, "asymmetry": 0.22, "Vzz_axis": "along b", "isotope": "197Au", "quadrupole_coupling_size_MHz": 215, "highest_NQR_line_MHz": 108}, "Zn1": {"Vzz_1e21_V_per_m2": 1.18, "asymmetry": 0.65, "isotope": "67Zn", "quadrupole_coupling_size_MHz": 3.49, "highest_NQR_line_MHz": 0.978}, "Zn2": {"Vzz_1e21_V_per_m2": 2.82, "asymmetry": 0.33, "isotope": "67Zn", "quadrupole_coupling_size_MHz": 8.32, "highest_NQR_line_MHz": 2.44}, "Zn3": {"Vzz_1e21_V_per_m2": -1.32, "asymmetry": 0.07, "isotope": "67Zn", "quadrupole_coupling_size_MHz": 3.89, "highest_NQR_line_MHz": 1.17}}}, "ground_state": {"method": "r²SCAN", "program": "dft", "energy_above_hull_meV_per_atom": 31, "magnetic_order": "none"}, "notes_on_the_results": {"notes": ["By Löwdin's projections in the DFT code, Au1's d orbitals hold 9.76 electrons, and dxy + dx²−y² − (dxz + dyz)/2 − dz² is 0.00, with z along the axis of Vzz; Au2's d orbitals hold 9.75 electrons, and dxy + dx²−y² − (dxz + dyz)/2 − dz² is 0.00, with z along the axis of Vzz. These counts move charge from anions to cations, so they compare only between sites with like neighbours, and to about 0.03 electron. A positive imbalance makes Vzz more positive, but uneven p orbitals, which aren't counted, often outweigh it.", "The gradient at Au1 and Au2 is less sure than the known error says. Those of linear gold(I) were 11 to 38% too small, and those of square-planar gold(III) up to 1.9 mm/s off, most of all where the measured one is near zero.", "At Ba, Zn1, Zn2 and Zn3, a coarser mesh of k-points may change the gradient by up to a quarter, or by 0.04 × 10²¹ V/m² where it is small.", "Where the asymmetry is near 1, Vzz's sign and axis say little."]}, "run_times": {"this_property": ["r²SCAN single point with electric field gradients (20 atoms, 500 k-points): 40 s on 16 vCPUs (Intel Xeon).", "r²SCAN single point with electric field gradients on a coarser k-mesh as a check (20 atoms, 256 k-points): 2.8 min on 4 vCPUs (Intel Xeon).", "r²SCAN single point (20 atoms, 256 k-points): 75 s on 16 vCPUs (Intel Xeon).", "Together these used 42 vCPU-minutes."]}}